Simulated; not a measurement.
{"formula": "C18H30Br2N6O8", "space_group": "P-1", "property": "orbital make-up of the electronic states", "method": {"name": "r²SCAN+rVV10, with Löwdin's projections of the states", "program": "our DFT code", "known_error": "In our tests on 61 crystals, our DFT code and VASP agreed within 0.05 eV on a centre and 1 point on a share nine times in ten, but another choice of orbitals often changes a share by 10 to 60% of itself, and typically moves a centre by 0.1 eV, or by 0.3 for an early metal's d and 0.7 for a metal's p."}, "notes": ["Our DFT code projects the states on free atoms' orbitals, made orthogonal by Löwdin's method, and our own script averages over energy, so counts and shares are approximate.", "A shell's centre is the mean energy of the middle 80% of its filled states, over all its element's atoms, and its marks are the means around their 10% and 90% points. Its count includes its share of the bonds, so a formally empty shell has one too.", "Energies are from the valence-band top, and states are counted down to −12 eV. A shell may have gaps between its marks, so its centre is a mean and needn't be a level. Weight in a distant band can pull a mark far out, and the centre too.", "The shares of the highest filled and the lowest empty state are means over any states that are degenerate with them. Those within 0.3 eV can differ, since a flatter band nearby can outweigh that state.", "The rest of the states lies in shells that aren't named, such as most elements' outer s, or in no orbital, as between the atoms.", "These states are calculated without spin–orbit coupling, which would split Br 4p.", "The remaining notes are on the crystal's structure and ground state.", "In a crystal of molecules, the gap in r²SCAN+rVV10 was typically 35 to 45% narrower than by G₀W₀ in our tests."], "caution": "Some of these results are doubtful; see the notes after them.", "structure": {"cell": {"a": 5.724, "b": 9.152, "c": 11.604, "alpha": 107.74, "beta": 92.79, "gamma": 98.63}, "sites": [["C", "2i", 0.0239, 0.0396, 0.2457], ["C", "2i", 0.0662, 0.0747, 0.047], ["C", "2i", 0.0794, 0.9347, 0.6471], ["C", "2i", 0.1007, 0.3769, 0.7703], ["C", "2i", 0.1897, 0.3659, 0.6497], ["C", "2i", 0.2154, 0.8084, 0.8192], ["C", "2i", 0.2563, 0.8432, 0.6247], ["C", "2i", 0.3234, 0.7793, 0.7132], ["C", "2i", 0.3612, 0.8205, 0.5068], ["H", "2i", 0.0183, 0.9864, 0.5817], ["H", "2i", 0.0817, 0.6863, 0.2462], ["H", "2i", 0.0607, 0.1751, 0.0159], ["H", "2i", 0.0959, 0.4982, 0.8202], ["H", "2i", 0.1624, 0.9694, 0.2238], ["H", "2i", 0.1368, 0.4606, 0.3841], ["H", "2i", 0.2063, 0.3282, 0.8251], ["H", "2i", 0.2507, 0.0646, 0.0656], ["H", "2i", 0.2613, 0.7642, 0.8925], ["H", "2i", 0.2772, 0.4216, 0.269], ["H", "2i", 0.3386, 0.5329, 0.1105], ["H", "2i", 0.3999, 0.3687, 0.0527], ["H", "2i", 0.3931, 0.3185, 0.4569], ["H", "2i", 0.4459, 0.2352, 0.6784], ["H", "2i", 0.4565, 0.7052, 0.7006], ["O", "2i", 0.1085, 0.426, 0.5783], ["O", "2i", 0.258, 0.4022, 0.3464], ["O", "2i", 0.2886, 0.8763, 0.4303], ["O", "2i", 0.3162, 0.4282, 0.1174], ["N", "2i", 0.0452, 0.8974, 0.8384], ["N", "2i", 0.3645, 0.2807, 0.6205], ["N", "2i", 0.4597, 0.2614, 0.5118], ["Br", "2i", 0.436, 0.7913, 0.1058]], "relaxed_in": "r²SCAN+rVV10", "starting_structure": "a measured one from the Crystallography Open Database"}, "values": {"filled_shells": {"C 2p": {"electrons_per_atom": 2.5, "centre_eV": -5.4, "lower_mark_eV": -8.8, "upper_mark_eV": -2.1}, "H 1s": {"electrons_per_atom": 0.5, "centre_eV": -6.2, "lower_mark_eV": -9.5, "upper_mark_eV": -3.8}, "O 2p": {"electrons_per_atom": 4.9, "centre_eV": -3.45, "lower_mark_eV": -7.5, "upper_mark_eV": -0.9}, "N 2p": {"electrons_per_atom": 3.2, "centre_eV": -6.3, "lower_mark_eV": -10.8, "upper_mark_eV": -0.7}, "Br 4p": {"electrons_per_atom": 5.7, "centre_eV": -0.72, "lower_mark_eV": -1.3, "upper_mark_eV": -0.6}}, "shares_within_0.3_eV_of_the_valence_band_top_percent": {"N 2p": 57, "O 2p": 31, "C 2p": 8, "Br 4p": 2, "H 1s": 1, "the rest": 2}, "shares_within_0.3_eV_of_the_conduction_band_bottom_percent": {"C 2p": 65, "N 2p": 24, "O 2p": 6, "H 1s": 1, "the rest": 3}, "shares_of_the_highest_filled_state_percent": {"N 2p": 59, "O 2p": 29, "C 2p": 7, "Br 4p": 2, "H 1s": 1, "the rest": 2}, "shares_of_the_lowest_empty_state_percent": {"C 2p": 66, "N 2p": 24, "O 2p": 5, "H 1s": 1, "the rest": 3}}, "ground_state": {"method": "r²SCAN+rVV10", "program": "our DFT code", "energy_above_hull_meV_per_atom": 189, "magnetic_order": "none"}, "notes_on_the_results": {"notes": ["What a shell has below the lowest energy that is counted, as in the 2s bands of N, O and F, is left out, so its count can be short. That limit may run through a band here, so the marks and centres of N 2p may depend on it.", "The remaining notes are on the crystal's structure and ground state.", "Its volume ends 7% smaller than in the measured structure from which it began. The calculation leaves out thermal and zero-point expansion."]}, "run_times": {"this_property": ["Our DFT code, r²SCAN+rVV10 single point with density of states (64 atoms, 45 k-points, 350-point k-mesh for the density of states): 4.9 min on 16 vCPUs (Intel Xeon)."]}}